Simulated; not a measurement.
{"formula": "YFe3Ge2", "space_group": "P6_3/mmc", "property": "plasma frequency and Fermi velocity", "method": {"name": "r²SCAN", "program": "The DFT code and BoltzTraP2 26.3.1", "known_error": "In our tests on 28 metals, its plasma frequencies missed the measured ones by 13% in the median and were mostly too high, most of all in the magnets Fe and FeSn, at 1.7 and 2.6 times the measured."}, "notes": ["BoltzTraP2 interpolated the bands from 356 irreducible k-points. The sums over the Fermi surface are at 300 K, without spin–orbit coupling. The plasma frequency is Drude's, unscreened. All electrons are taken to have one mean free path λ, which isn't calculated. Correlations that make electrons heavier are left out.", "These are the figures of the magnetic order that is given, and can change much with that order.", "The remaining notes are on the crystal's structure and ground state.", "r²SCAN puts the magnetic metals Cr, Fe and Co too low in energy beside many of their compounds, so one that has been made can seem unstable, most of all where that element is among its competing phases.", "r²SCAN can give a metal moments that are too large, or that the real one lacks, and can choose the wrong order."], "caution": "The crystal's structure or ground state is in some doubt; see the notes after the results.", "structure": {"cell": {"a": 4.027, "c": 13.624}, "sites": [["Y", "2b", 0, 0, 0.25], ["Fe", "2a", 0, 0, 0], ["Fe", "4f", "1/3", "2/3", 0.0684], ["Ge", "4f", "1/3", "2/3", 0.6136]], "relaxed_in": "r²SCAN", "starting_structure": "a calculated one from the Open Quantum Materials Database"}, "values": {"plasma_frequency_eV": 3.81, "rms_fermi_velocity_1e5_m_per_s": 4.04, "resistivity_times_mean_free_path_1e-16_ohm_m2": 14.8, "lowest_plasma_frequency_eV": 2.13, "highest_plasma_frequency_eV": 4.42, "resistivity_times_mean_free_path_along_best_axis_1e-16_ohm_m2": 11.2, "resistivity_times_mean_free_path_along_worst_axis_1e-16_ohm_m2": 42.7}, "ground_state": {"method": "r²SCAN", "program": "dft", "energy_above_hull_meV_per_atom": 17, "magnetic_order": "antiferromagnetic", "kind_of_order_is_decided_in_this_method": false}, "notes_on_the_results": {"notes": ["The plasma frequency is 4.42 eV in the ab plane and 2.13 along c, with a root mean square of 3.81. On their own k-mesh, these sums have 0.54 states per eV and atom at the Fermi level.", "The resistivity times λ is 11.2 × 10⁻¹⁶ Ω m² in the ab plane and 42.7 along c, with a harmonic mean of 14.8.", "The remaining notes are on the crystal's structure and ground state.", "The magnetic order is undecided, since the lowest states are too close to rank with confidence."]}, "run_times": {"this_property": ["r²SCAN single point with band energies, 5 runs (12 atoms, 576 k-points, spin-polarised): from 13 s (bands at 69 k-points) to 43 s (bands at 320 k-points) on 16 vCPUs (AMD EPYC), summing to 2.5 min.", "BoltzTraP2, band interpolation and Boltzmann transport, 3 runs (12 atoms, 20 bands): from 5 s (69 irreducible k-points) to 5 s (356 irreducible k-points) on 4 vCPUs (AMD EPYC), summing to 15 s.", "Together these used 41 vCPU-minutes."]}}